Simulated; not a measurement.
{"fragment": "ScI", "formula": "ScI", "face": "ScSi(010)", "about": "Part of a network of reactions for the thermal atomic layer deposition of ScSi on itself. The slab was cut from the crystal at rev-vdW-DF2's lattice (a = 3.975, b = 9.870, c = 3.658 Å), and is 7.6 Å thick, with its lowest 50% of atoms held and Sc and Si outermost. In rev-vdW-DF2 it had the lowest surface energy of 26 endings of 9 low-index faces that aren't polar, each in its smallest cell, at chemical potentials midway between those of the film's equilibria with its two neighbouring solids. In rev-vdW-DF2's tests of this slab with Cl, CO and an adatom, a finer k-mesh than the energies' moved an energy of adsorption by up to 0.01 eV (0.6%), a wider cell (where the site was the same) by 0.007 eV (0.3%), and more held layers by 0.02 eV (1.1%), where the percentages are of those energies' mean size. Its low work function can bring the program's warning of density in the vacuum, but 7.5 Å more vacuum moved the energies of HN(CH₃)₂, CH₃ and Br by at most 0.001 eV (0.1% of their binding).", "method": "Plane-wave PAW DFT. rev-vdW-DF2 made the structures and vibrations, from starts that learned potentials proposed, and r²SCAN+rVV10, optB88-vdW and RPBE are single points on those structures. optB88-vdW is close kin to rev-vdW-DF2, so their agreement shows little, and RPBE has no dispersion, so it binds large fragments too weakly. A star marks what is adsorbed. Each fragment is alone in its cell on a clean face, where a film that grows is crowded and rough. Energies are electronic, with no zero-point energy unless they say so. The slab is Sc32Si32, with its lowest 32 atoms held, in a cell of 1.16 nm² by 25 Å, with a dipole correction. Its k-mesh is 2×2 shifted for structures and 3×3 for energies, which are extrapolated from a Gaussian smearing of 0.2 eV. Each energy had a search for lower electronic states. rev-vdW-DF2's also tested for a magnet, and the other methods have spin only where it found one. Free molecules and solids were relaxed in rev-vdW-DF2 too, in cells and meshes of their own, and each method has one cutoff for them and the slab. Atoms count as bonded within 1.22 times the sum of their covalent radii plus 0.1 Å, and hollows of different stacking aren't told apart. Wavenumbers are with the slab held still, so by the reduced mass the stretch of a bond to one of its atoms is too low, by up to about half where that atom is much the lighter.", "search": "The learned potential PET-MAD relaxed 40 starts, which were made by docking it at random sites. It then tried 16 changes to the lowest. Another learned potential relaxed 48 more starts. DFT relaxed 4 of the proposed structures.", "known_errors": ["Against 9 binding energies of H, O and small molecules on Ru, Rh and Ir, derived from measurements, the mean absolute error was 0.33 eV (29% of the mean size) in rev-vdW-DF2, 0.49 (43%) in r²SCAN+rVV10, 0.33 (29%) in optB88-vdW and 0.29 (25%) in RPBE. In rev-vdW-DF2, all of them were too strong. RPBE's error is mostly that of NH₃ and two alkanes, which it binds too weakly or not at all. In rev-vdW-DF2, 7 differences between them of over 0.2 eV (0.61 on average) were 25% off, and 100% had the right sign. So rev-vdW-DF2 missed our pass mark (0.2 eV and 25%, with differences under 50% off and 85% right in sign). Trends between faces are barely tested. No measured case had a halogen, a precursor or a large ligand, or was on Mo or a compound.", "In all 26 whole reactions that were checked against tabulated enthalpies (of metal halides, carbonyls and RuO₄), all four methods put the way from the gaseous precursor to the film too far uphill, by a mean 1.6 to 1.9 eV a molecule (47% to 57% of the mean size). Their spread doesn't show this error, and how it's shared among the steps is unknown.", "A random 75 early fragments were searched again, about three times as hard and from another seed. In rev-vdW-DF2 that found a state over 0.1 eV lower (3% of a mean formation energy) in 6 of them, by at most 0.8 eV. The larger ones among them had had about 50 to 65 starts on PET-MAD, where later ones have 112."], "formation_energy_eV": {"reaction": "Sc(solid) + HI(g) → ScI* + 0.5 H2(g)", "rev-vdW-DF2": -1.71, "r²SCAN+rVV10": -1.98, "optB88-vdW": -1.84, "RPBE": -1.4, "range": "0.58 eV, 33% of their mean size (0.27 eV without RPBE)", "signs": "agree"}, "in_rev-vdW-DF2": {"bonded": "Sc to 4 Sc and 1 Si; I to 1 Sc", "bonds_to_the_slab_Å": {"Sc1–Si(s)": [2.58], "Sc1–Sc(s)": [3.29, 3.31, 3.4, 3.41], "I2–Sc(s)": [2.96]}, "own_bonds_Å": {"Sc1–I2": 2.84}, "bader_charge_e": -0.08, "bader_charges_e": {"Sc1": 0.65, "I2": -0.73}, "work_function_eV": {"clean": 2.93, "with_it": 3.42}, "d_band_centre_of_the_bonded_atoms_when_clean_eV": 1.38, "moment_of_the_cell_μB": 0.78, "largest_move_of_a_slab_atom_Å": 0.1, "wavenumbers_cm-1": "23 42 65 77 174 216", "poses_and_their_eV_above_it_on_the_structures_mesh": [["Sc to 4 Sc and 1 Si; I to 1 Sc", 0.0], ["Sc to 4 Sc and 1 Si; I to 2 Sc", 0.04]], "structure_Å": "Sc1 0.00 0.00 2.10; I2 -0.04 -2.68 3.05; Si(s) -0.08 -0.08 -0.48; Sc(s) 0.14 -2.75 0.10; Sc(s) -0.32 2.59 0.06; Sc(s) -2.74 -0.04 0.07; Sc(s) 2.58 -0.05 0.06"}, "run_times": ["a search for a fragment's poses with the learned potential PET-MAD (66 atoms): 71 s on 16 vCPUs (Intel Xeon).", "relaxations with a learned potential, and not DFT (66 atoms): 4 s on one shared H100.", "rev-vdW-DF2 relaxation of a slab, 5 runs (64 to 66 atoms): 66 to 556 s each on 16 vCPUs (AMD EPYC, Intel Xeon).", "rev-vdW-DF2 single point on a slab, with a search for lower electronic states, 4 runs (64 to 66 atoms): 26 to 1,045 s each on 16 vCPUs (AMD EPYC, Intel Xeon).", "r²SCAN+rVV10 single point on a slab, with a search for lower electronic states, 2 runs (64 to 66 atoms): 99 to 555 s each on 16 vCPUs (AMD EPYC, Intel Xeon).", "optB88-vdW single point on a slab, with a search for lower electronic states, 2 runs (64 to 66 atoms): 34 to 566 s each on 16 vCPUs (AMD EPYC, Intel Xeon).", "RPBE single point on a slab, with a search for lower electronic states, 2 runs (64 to 66 atoms): 48 to 443 s each on 16 vCPUs (Intel Xeon).", "rev-vdW-DF2 force constants of an adsorbate by finite differences in the DFT code (66 atoms): 492 s on 16 vCPUs (Intel Xeon)."]}